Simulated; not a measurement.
{"step": "NH* → H* + N*", "face": "CsCl-type RuSi(110)", "about": "Part of a network of reactions for the thermal atomic layer deposition of RuSi on itself. The slab was cut from the crystal at rev-vdW-DF2's lattice (a = 2.931 Å), and is 6.3 Å thick, with its lowest 50% of atoms held and Ru and Si outermost. In rev-vdW-DF2 it had the lowest surface energy of 8 endings of 5 low-index faces that aren't polar, each in its smallest cell, at chemical potentials midway between those of the film's equilibria with its two neighbouring solids. In rev-vdW-DF2's tests of this slab with Cl, CO and an adatom, a finer k-mesh than the energies' moved an energy of adsorption by up to 0.03 eV (1.5%), a wider cell (where the site was the same) by 0.02 eV (1.1%), and more held layers by 0.04 eV (2.2%), where the percentages are of those energies' mean size. The film is taken to be this form of the crystal, though it may grow in another, or be amorphous.", "method": "Plane-wave PAW DFT in our DFT code. rev-vdW-DF2 made the structures and vibrations, from starts that learned potentials proposed, and r²SCAN+rVV10, optB88-vdW and RPBE are single points on those structures. optB88-vdW is close kin to rev-vdW-DF2, so their agreement shows little, and RPBE has no dispersion, so it binds large fragments too weakly. A star marks what is adsorbed. Each fragment is alone in its cell on a clean face, where a film that grows is crowded and rough. Energies are electronic, with no zero-point energy unless they say so. The slab is Ru32Si32, with its lowest 32 atoms held, in a cell of 0.97 nm² by 22.5 Å, with a dipole correction. Its k-mesh is 2×2 shifted for structures and 3×3 for energies, which are extrapolated from a Gaussian smearing of 0.2 eV. Each energy had a search for lower electronic states. rev-vdW-DF2's also tested for a magnet, and the other methods have spin only where it found one. Wavenumbers are with the slab held still, so by the reduced mass the stretch of a bond to one of its atoms is too low, by up to about half where that atom is much the lighter. Reactants and products are each at their lowest found, and apart, from runs that aren't among those timed here. Atoms count as bonded within 1.22 times the sum of their covalent radii plus 0.1 Å, and hollows of different stacking aren't told apart.", "search": "The learned potential PET-MAD began 18 scans and 40 guesses with the bonds half made, and refined the lowest, which it also tried at 24 other places. Another learned potential climbed from 32 copies of the lowest tops. DFT tried 2 of the lowest paths, and a lower one may exist. Moves between sites and conformers are taken to be faster than the step. One calculator jumped between all these structures, which is the likely cause of any warning on its trajectory's energy.", "known_errors": ["Against 15 barriers of small molecules on Ru, Rh, Ir and NiAl, derived from measurements (three are those of functionals that match molecular beams, one of them RPBE), the mean absolute error was 0.41 eV (46% of the mean size) in rev-vdW-DF2, 0.50 (55%) in r²SCAN+rVV10, 0.35 (39%) in optB88-vdW and 0.16 (18%) in RPBE. On average rev-vdW-DF2 put the 7 from the gas 0.56 eV (77%) too low, the 5 splittings on the surface 0.29 eV (31%) too low and the 3 recombinations 0.28 eV (22%) too high. In rev-vdW-DF2, 29 differences between them of over 0.2 eV (0.87 on average) were 58% off, and 86% had the right sign. So rev-vdW-DF2 missed our pass mark (0.2 eV and 25%, with differences under 50% off and 85% right in sign). RPBE met it. Trends between faces are barely tested. No measured case had a halogen, a precursor or a large ligand, or was on Mo or a silicide.", "A random 162 steps were searched again on PET-MAD alone, about three times as hard and from another seed. In rev-vdW-DF2 its top was over 0.1 eV lower (about 14% of a typical barrier) in 24, and that much higher in 11. Only 10 of the lower ones were converged saddles that lead to the products, and those were at most 0.5 eV lower.", "As a test of the program alone, VASP made r²SCAN+rVV10 single points on the same structures for 1099 steps of smaller fragments without spin. Its barriers differed from our DFT code's by a mean 0.004 eV (0.6% of their mean size), and by at most 0.03."], "outcome": "The top is a saddle that was converged on DFT's forces, with a negative curvature along its mode. DFT relaxations from its two sides gave the structures before and after it. Those could stop at 0.05 eV/Å, so either may be a shelf and no true minimum.", "top_above_the_reactants_eV": {"rev-vdW-DF2": 1.39, "r²SCAN+rVV10": 1.5, "optB88-vdW": 1.42, "RPBE": 1.42, "range": "0.11 eV, 8% of their mean size (0.11 eV without RPBE)"}, "reaction_energy_eV": {"rev-vdW-DF2": 0.61, "r²SCAN+rVV10": 0.67, "optB88-vdW": 0.62, "RPBE": 0.66, "range": "0.06 eV, 9% of their mean size (0.06 eV without RPBE)", "signs": "agree"}, "rates": {"about": "By transition-state theory, at kT/h over the highest in free energy of the top and the two sides, with no tunnelling, diffusion or count of equivalent paths. Where two fragments meet, a constant is per site, and is to be multiplied by both coverages. The adsorbate's atoms vibrate harmonically on a rigid slab, with imaginary modes and those under 50 cm⁻¹ raised to that, which understates the entropy of what is loosely bound.", "°C": [200, 300, 400], "forward": {"rev-vdW-DF2_zero_point_change_to_the_top_eV": -0.17, "rev-vdW-DF2_prefactor_over_the_top_at_300_°C_per_s": "1.2e+13", "log10_rate_constant_per_s": {"rev-vdW-DF2": [0.0, 2.3, 4.0], "r²SCAN+rVV10": [-1.2, 1.4, 3.2], "optB88-vdW": [-0.3, 2.1, 3.8], "RPBE": [-0.4, 2.0, 3.7], "range": [1.2, 0.9, 0.8], "range_without_RPBE": [1.2, 0.9, 0.8]}}, "backward": {"rev-vdW-DF2_zero_point_change_to_the_top_eV": -0.03, "rev-vdW-DF2_prefactor_over_the_top_at_300_°C_per_s": "6.6e+12", "log10_rate_constant_per_s": {"rev-vdW-DF2": [4.8, 6.2, 7.2], "r²SCAN+rVV10": [4.2, 5.8, 6.8], "optB88-vdW": [4.6, 6.0, 7.1], "RPBE": [4.9, 6.3, 7.3], "range": [0.7, 0.5, 0.5], "range_without_RPBE": [0.6, 0.4, 0.4]}}}, "in_rev-vdW-DF2": {"apart": {"NH*": "N to 2 Ru and 1 Si", "H*": "H to 1 Ru", "N*": "N to 2 Ru and 1 Si"}, "along_the_path": {"before": {"eV_against_the_top_on_the_structures_mesh": -1.4, "parting_N1–H2_Å": 1.02, "bonded": "N to 2 Ru and 1 Si"}, "top": {"eV_against_the_top_on_the_structures_mesh": 0.0, "parting_N1–H2_Å": 1.55, "bonded": "N to 2 Ru and 1 Si; H to 1 Ru"}, "after": {"eV_against_the_top_on_the_structures_mesh": -0.49, "parting_N1–H2_Å": 2.52, "bonded": "N to 2 Ru and 1 Si; H to 1 Ru"}}, "at_the_top": {"bonds_to_the_slab_Å": {"N1–Si(s)": [1.74], "N1–Ru(s)": [2.0, 2.12], "H2–Ru(s)": [1.68]}, "bader_charge_e": -1.27, "bader_charges_e": {"N1": -1.35, "H2": 0.07}, "work_function_eV": {"clean": 5.14, "with_it": 5.18}, "d_band_centre_of_the_bonded_atoms_when_clean_eV": -1.33, "largest_move_of_a_slab_atom_Å": 0.35, "wavenumbers_cm-1": "1135i 389 442 467 653 1746", "structure_Å": "N1 0.00 0.00 0.97; H2 -0.16 -1.43 1.53; Si(s) -1.28 0.78 0.09; Ru(s) -0.03 -1.84 -0.09; Ru(s) 1.61 0.52 -0.10"}}, "run_times": ["a search for a fragment's poses with the learned potential PET-MAD (66 atoms): 52 s on 16 vCPUs (AMD EPYC).", "a search for a step's saddles with the learned potential PET-MAD (66 atoms): 776 s on 16 vCPUs (Intel Xeon).", "rev-vdW-DF2 search for a saddle and its ends in our DFT code, with the learned potential PET-MAD choosing the steps (66 atoms): 445 s on 16 vCPUs (Intel Xeon).", "rev-vdW-DF2 relaxation of a slab in our DFT code (64 atoms): 22 s on 16 vCPUs (AMD EPYC).", "rev-vdW-DF2 single point on a slab in our DFT code, with a search for lower electronic states, 3 runs (64 to 66 atoms): 13 to 169 s each on 16 vCPUs (AMD EPYC).", "r²SCAN+rVV10 single point on a slab in our DFT code, with a search for lower electronic states, 2 runs (64 to 66 atoms): 57 to 73 s each on 16 vCPUs (AMD EPYC).", "optB88-vdW single point on a slab in our DFT code, with a search for lower electronic states, 2 runs (64 to 66 atoms): 25 to 26 s each on 16 vCPUs (AMD EPYC).", "RPBE single point on a slab in our DFT code, with a search for lower electronic states, 2 runs (64 to 66 atoms): 15 to 20 s each on 16 vCPUs (AMD EPYC).", "searches for saddles and their ends with a learned potential, and not DFT (66 atoms): 9 s on one shared H100.", "rev-vdW-DF2 force constants of an adsorbate by finite differences in our DFT code (66 atoms): 94 s on 16 vCPUs (AMD EPYC)."]}